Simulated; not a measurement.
{"formula": "Tl4GeSiS6", "space_group": "P1", "property": "electric field gradients and quadrupole couplings", "method": {"name": "r²SCAN+rVV10", "program": "dft", "known_error": "In our tests on 74 crystals, 83 quadrupole couplings of various elements lay typically 10% from the measured ones, and within 25% four times in five, though small ones can be far off."}, "notes": ["The gradients are for atoms at rest. Vzz is the tensor's principal value of largest size. A coupling is the size of eQVzz/h, for the isotope's tabulated quadrupole moment Q (Stone, IAEA, INDC(NDS)-0833, 2021). A site's number counts its element's sites in the structure's order.", "Spin–orbit coupling is left out, which can move the gradients at and beside Tl. In our tests it moved some heavy elements' by next to nothing, and Bi's in Bi₂Se₃ by over half.", "We haven't compared a gradient at Tl1, Tl2, Tl3 and Tl4 with measurement, so the known error doesn't cover it.", "The remaining notes are on the crystal's structure and ground state.", "The gap in r²SCAN+rVV10 is typically 20 to 30% too narrow, by our tests."], "caution": "Some of these results are doubtful; see the notes after them.", "values": {"sites": {"Tl1": {"Vzz_1e21_V_per_m2": -10.9, "asymmetry": 0.03}, "Tl2": {"Vzz_1e21_V_per_m2": -8.43, "asymmetry": 0.85}, "Tl3": {"Vzz_1e21_V_per_m2": -9.21, "asymmetry": 0.78}, "Tl4": {"Vzz_1e21_V_per_m2": -9.19, "asymmetry": 0.46}, "Ge": {"Vzz_1e21_V_per_m2": -7.37, "asymmetry": 0.87, "isotope": "73Ge", "quadrupole_coupling_size_MHz": 34.9, "highest_NQR_line_MHz": 5.45}, "Si": {"Vzz_1e21_V_per_m2": -2.54, "asymmetry": 0.96}, "S1": {"Vzz_1e21_V_per_m2": 8.79, "asymmetry": 0.11, "Vzz_axis": "towards a neighbouring Si", "isotope": "33S", "quadrupole_coupling_size_MHz": 14.7, "highest_NQR_line_MHz": 7.39}, "S2": {"Vzz_1e21_V_per_m2": -12.1, "asymmetry": 0.72, "Vzz_axis": "at 90° to its shortest bond (to Si)", "isotope": "33S", "quadrupole_coupling_size_MHz": 20.2, "highest_NQR_line_MHz": 11.0}, "S3": {"Vzz_1e21_V_per_m2": 14.1, "asymmetry": 0.06, "Vzz_axis": "towards a neighbouring Ge", "isotope": "33S", "quadrupole_coupling_size_MHz": 23.7, "highest_NQR_line_MHz": 11.9}, "S4": {"Vzz_1e21_V_per_m2": -11.9, "asymmetry": 0.71, "Vzz_axis": "at 89° to its shortest bond (to Si)", "isotope": "33S", "quadrupole_coupling_size_MHz": 19.9, "highest_NQR_line_MHz": 10.8}, "S5": {"Vzz_1e21_V_per_m2": 8.41, "asymmetry": 0.2, "Vzz_axis": "towards a neighbouring Si", "isotope": "33S", "quadrupole_coupling_size_MHz": 14.1, "highest_NQR_line_MHz": 7.1}, "S6": {"Vzz_1e21_V_per_m2": 13.5, "asymmetry": 0.09, "Vzz_axis": "towards a neighbouring Ge", "isotope": "33S", "quadrupole_coupling_size_MHz": 22.6, "highest_NQR_line_MHz": 11.3}}}, "structure": {"cell": {"a": 6.689, "b": 6.597, "c": 8.36, "alpha": 90.88, "beta": 68.49, "gamma": 68.04}, "sites": [["Tl", "1a", 0, 0, 0], ["Tl", "1a", 0.1413, 0.2563, 0.4384], ["Tl", "1a", 0.3661, 0.3743, 0.7804], ["Tl", "1a", 0.5122, 0.6236, 0.2226], ["Ge", "1a", 0.6856, 0.7692, 0.7929], ["Si", "1a", 0.8235, 0.8628, 0.4272], ["S", "1a", 0.0008, 0.6156, 0.2054], ["S", "1a", 0.0136, 0.7948, 0.5977], ["S", "1a", 0.4978, 0.0274, 0.0225], ["S", "1a", 0.5009, 0.8434, 0.606], ["S", "1a", 0.7493, 0.1873, 0.3782], ["S", "1a", 0.7667, 0.4302, 0.8387]], "relaxed_in": "r²SCAN+rVV10", "starting_structure": "a calculated one from the Open Quantum Materials Database"}, "ground_state": {"method": "r²SCAN+rVV10", "program": "dft", "energy_above_hull_meV_per_atom": 1, "magnetic_order": "none"}, "notes_on_the_results": {"notes": ["By Löwdin's projections, S2's p orbital along the axis of Vzz holds 1.74 electrons, and the two across it 1.40 each on average; S3's p orbital along the axis of Vzz holds 1.28 electrons, and the two across it 1.65 each on average; S6's p orbital along the axis of Vzz holds 1.28 electrons, and the two across it 1.64 each on average. These counts move charge from anions to cations, so they compare only between sites with like neighbours, and to about 0.03 electron. In our tests such counts followed large changes of a gradient, but not always those of about 10%.", "Where the asymmetry is near 1, Vzz's sign and axis say little."]}, "run_times": {"this_property": ["r²SCAN+rVV10 single point with electric field gradients (12 atoms, 120 k-points): 32 s on 16 vCPUs (Intel Xeon).", "r²SCAN+rVV10 single point (12 atoms, 120 k-points): 22 s on 16 vCPUs (Intel Xeon).", "Together these used 14 vCPU-minutes."]}}